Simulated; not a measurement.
{"series": "the step H in the O vacancy → the vacancy + H on a nearby anion, in a cell of charge +1, at the O vacancy of amorphous In₃GaZn₂O₈ in a stack of amorphous Al₂O₃ on amorphous In₃GaZn₂O₈, by its depth at interface 1, amorphous In₃GaZn₂O₈ under amorphous Al₂O₃", "what_changes": "its depth, and with it the local bonds and strain, which differ from site to site", "about": "These values are gathered from the members' own records, and the series may have further members that aren't given here. A pair of members is compared in the methods that have both. The methods disagree on it if two put it in opposite orders, each by more than any stated margin, and it's otherwise too close to tell if one is within that margin. Signs are counted likewise. A percentage is null where the mean size is within the margin. Agreement between methods doesn't show that they're right.", "quantities": [{"quantity": "the barrier from the start, in eV", "methods_and_checks": ["Plane-wave PAW DFT, with waves that fade out about a cutoff of 510 eV and end at 561, the one k-point (¼, ¼, ¼) and 0.01 eV of Gaussian smearing. A learned potential proposed each route, and r²SCAN and HSE06 each relaxed its ends and its elastic band, unless a member's note says otherwise. The other hybrids are single points on HSE06's path, and the other functionals on r²SCAN's. Each member has its own lowest route, so the partner atoms can differ, as well as what the series changes. A route has a start and an end. Each is this route's own local minimum, with the reactants or the products side by side, and their lowest form can lie well under it. Against 10 measured activation energies of H₂'s reaction with dangling bonds and of the H's loss, with zero-point terms, HSE06 was 0.35 eV off on average (16% of their size). That missed our marks, but beat predicting no change between like cases. The others' mean misses were: HISS 0.36 eV (17%), r²SCAN 0.39 eV (18%). At the Si and Ge of a channel, its barriers counted from H₂ in the gas were on average 0.33 eV too low (21%), and its energies to free an H atom 0.48 eV too high (18%). Some of the measured barriers count from H₂ dissolved in the oxide, which could move that first error by 0.1 eV (6%) either way. Those are all in Si, SiGe, SiC or SiO₂, and no other material's, passivant's or step's energy was checked."], "members": [{"member": "at a depth of 0.4 Å (O216, which was bonded to one Al, one Ga and one Zn)", "note": "The two paths differ in whether In31–O218 changes, so some of the functionals' spread may come from that.", "HSE06": 1.71, "HISS": 1.91, "r²SCAN": 1.75}, {"member": "at a depth of 1.3 Å (O117, which was bonded to two In and one Ga)", "note": "The two paths differ in whether Zn43–O85, O97–Al187, Al165–O222 and Al170–O222 change, so some of the functionals' spread may come from that.", "HSE06": 1.38, "HISS": 1.58, "r²SCAN": 1.45}, {"member": "at a depth of 2.6 Å (O74, which was bonded to three In and one Zn)", "note": "In HSE06 and r²SCAN the program warned that an end may lie above its minimum, which would make the barrier from it too low. In HSE06 the path passes a well of at least 0.34 eV, so it is more than one step, and only one of its tops was climbed. In r²SCAN an atom over 5 Å away moves by over 0.4 Å between the ends, so the energies may include a change in the stack itself. In r²SCAN the path passes a well of at least 0.36 eV, so it is more than one step, and only one of its tops was climbed. In r²SCAN the path dips at least 0.06 eV under its end on that side of the top, so the barrier from that dip is higher. In r²SCAN another route's end, with the products placed otherwise, lies 0.35 eV under this one's, so the barrier from there is that much higher. The two paths differ in whether Al170–O222 changes, so some of the functionals' spread may come from that.", "HSE06": 1.37, "HISS": 1.59, "r²SCAN": 1.29}, {"member": "at a depth of 7.9 Å (O75, which was bonded to four In)", "note": "In r²SCAN another route's end, with the products placed otherwise, lies 0.54 eV under this one's, so the barrier from there is that much higher.", "r²SCAN": 0.6}]}, {"quantity": "the reverse barrier, in eV", "methods_and_checks": ["Plane-wave PAW DFT, with waves that fade out about a cutoff of 510 eV and end at 561, the one k-point (¼, ¼, ¼) and 0.01 eV of Gaussian smearing. A learned potential proposed each route, and r²SCAN and HSE06 each relaxed its ends and its elastic band, unless a member's note says otherwise. The other hybrids are single points on HSE06's path, and the other functionals on r²SCAN's. Each member has its own lowest route, so the partner atoms can differ, as well as what the series changes. A route has a start and an end. Each is this route's own local minimum, with the reactants or the products side by side, and their lowest form can lie well under it. Against 10 measured activation energies of H₂'s reaction with dangling bonds and of the H's loss, with zero-point terms, HSE06 was 0.35 eV off on average (16% of their size). That missed our marks, but beat predicting no change between like cases. The others' mean misses were: HISS 0.36 eV (17%), r²SCAN 0.39 eV (18%). At the Si and Ge of a channel, its barriers counted from H₂ in the gas were on average 0.33 eV too low (21%), and its energies to free an H atom 0.48 eV too high (18%). Some of the measured barriers count from H₂ dissolved in the oxide, which could move that first error by 0.1 eV (6%) either way. Those are all in Si, SiGe, SiC or SiO₂, and no other material's, passivant's or step's energy was checked."], "members": [{"member": "at a depth of 0.4 Å (O216, which was bonded to one Al, one Ga and one Zn)", "note": "The two paths differ in whether In31–O218 changes, so some of the functionals' spread may come from that.", "HSE06": 1.61, "HISS": 1.79, "r²SCAN": 1.51}, {"member": "at a depth of 1.3 Å (O117, which was bonded to two In and one Ga)", "note": "The two paths differ in whether Zn43–O85, O97–Al187, Al165–O222 and Al170–O222 change, so some of the functionals' spread may come from that.", "HSE06": 1.0, "HISS": 1.1, "r²SCAN": 0.95}, {"member": "at a depth of 2.6 Å (O74, which was bonded to three In and one Zn)", "note": "In HSE06 and r²SCAN the program warned that an end may lie above its minimum, which would make the barrier from it too low. In HSE06 the path passes a well of at least 0.34 eV, so it is more than one step, and only one of its tops was climbed. In r²SCAN an atom over 5 Å away moves by over 0.4 Å between the ends, so the energies may include a change in the stack itself. In r²SCAN the path passes a well of at least 0.36 eV, so it is more than one step, and only one of its tops was climbed. In r²SCAN the path dips at least 0.06 eV under its end on that side of the top, so the barrier from that dip is higher. In r²SCAN another route's end, with the products placed otherwise, lies 0.35 eV under this one's, so the barrier from there is that much higher. The two paths differ in whether Al170–O222 changes, so some of the functionals' spread may come from that.", "HSE06": 1.34, "HISS": 1.49, "r²SCAN": 1.13}, {"member": "at a depth of 7.9 Å (O75, which was bonded to four In)", "note": "In r²SCAN another route's end, with the products placed otherwise, lies 0.54 eV under this one's, so the barrier from there is that much higher.", "HSE06": 0.4, "HISS": 0.32, "r²SCAN": 0.37}], "agreement": {"margin": 0.05, "all methods": {"on_each_member's_sign": {"agree": 4, "disagree": 0}, "on_each_pair's_order": {"agree": 6, "disagree": 0}}, "HISS against HSE06": {"on_each_member's_sign": {"agree": 4, "disagree": 0}, "on_each_pair's_order": {"agree": 6, "disagree": 0}, "mean_difference": 0.0875, "mean_absolute_difference_as_percent_of_the_mean_size": 11.7, "mean_absolute_difference_in_changes_between_members_as_percent_of_their_mean_size": 20.9}, "r²SCAN against HSE06": {"on_each_member's_sign": {"agree": 4, "disagree": 0}, "on_each_pair's_order": {"agree": 6, "disagree": 0}, "mean_difference": -0.0975, "mean_absolute_difference_as_percent_of_the_mean_size": 9.0, "mean_absolute_difference_in_changes_between_members_as_percent_of_their_mean_size": 14.9}}}, {"quantity": "the reaction energy, in eV", "methods_and_checks": ["Plane-wave PAW DFT, with waves that fade out about a cutoff of 510 eV and end at 561, the one k-point (¼, ¼, ¼) and 0.01 eV of Gaussian smearing. A learned potential proposed each route, and r²SCAN and HSE06 each relaxed its ends and its elastic band, unless a member's note says otherwise. The other hybrids are single points on HSE06's path, and the other functionals on r²SCAN's. Each member has its own lowest route, so the partner atoms can differ, as well as what the series changes. A route has a start and an end. Each is this route's own local minimum, with the reactants or the products side by side, and their lowest form can lie well under it. Against 10 measured activation energies of H₂'s reaction with dangling bonds and of the H's loss, with zero-point terms, HSE06 was 0.35 eV off on average (16% of their size). That missed our marks, but beat predicting no change between like cases. The others' mean misses were: HISS 0.36 eV (17%), r²SCAN 0.39 eV (18%). At the Si and Ge of a channel, its barriers counted from H₂ in the gas were on average 0.33 eV too low (21%), and its energies to free an H atom 0.48 eV too high (18%). Some of the measured barriers count from H₂ dissolved in the oxide, which could move that first error by 0.1 eV (6%) either way. Those are all in Si, SiGe, SiC or SiO₂, and no other material's, passivant's or step's energy was checked."], "members": [{"member": "at a depth of 0.4 Å (O216, which was bonded to one Al, one Ga and one Zn)", "note": "The two paths differ in whether In31–O218 changes, so some of the functionals' spread may come from that.", "HSE06": 0.1, "HISS": 0.11, "r²SCAN": 0.25}, {"member": "at a depth of 1.3 Å (O117, which was bonded to two In and one Ga)", "note": "The two paths differ in whether Zn43–O85, O97–Al187, Al165–O222 and Al170–O222 change, so some of the functionals' spread may come from that.", "HSE06": 0.38, "r²SCAN": 0.5}, {"member": "at a depth of 2.6 Å (O74, which was bonded to three In and one Zn)", "note": "In HSE06 and r²SCAN the program warned that an end may lie above its minimum, which would make the barrier from it too low. In HSE06 the path passes a well of at least 0.34 eV, so it is more than one step, and only one of its tops was climbed. In r²SCAN an atom over 5 Å away moves by over 0.4 Å between the ends, so the energies may include a change in the stack itself. In r²SCAN the path passes a well of at least 0.36 eV, so it is more than one step, and only one of its tops was climbed. In r²SCAN the path dips at least 0.06 eV under its end on that side of the top, so the barrier from that dip is higher. In r²SCAN another route's end, with the products placed otherwise, lies 0.35 eV under this one's, so the barrier from there is that much higher. The two paths differ in whether Al170–O222 changes, so some of the functionals' spread may come from that.", "HSE06": 0.03, "HISS": 0.1, "r²SCAN": 0.15}, {"member": "at a depth of 7.9 Å (O75, which was bonded to four In)", "note": "In r²SCAN another route's end, with the products placed otherwise, lies 0.54 eV under this one's, so the barrier from there is that much higher.", "HSE06": 0.09, "HISS": 0.24, "r²SCAN": 0.23}]}]}